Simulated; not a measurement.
{"formula": "K4(H6TeO6)(P4O12)·2H2O", "space_group": "C2/c", "property": "Bader charges", "method": {"name": "r²SCAN, with Bader's analysis of the density", "program": "our DFT code", "known_error": "In our tests on over 100 crystals, our DFT code's and VASP's mean charges of an element differed by 0.01 e in the median, and by about 0.3 e at most, in perchlorates, where our DFT code's match a calculation with all the electrons."}, "notes": ["Sites are numbered by element in the order of the structure's list, and are given only where an element's atoms differ by 0.05 e or more.", "A Bader charge is not an oxidation state: in a salt it's usually smaller, and in an alloy it also counts how the atoms share the space.", "Our own script averages the atoms' charges, and gives any maximum of the density on a bond between two like atoms of a non-metal or metalloid to those atoms.", "The values leave out spin–orbit coupling.", "The remaining notes are on the crystal's structure and ground state.", "The gap in r²SCAN is typically 20 to 30% too narrow, by our tests."], "values": {"mean_charges_e": {"K": 0.9, "H": 0.63, "P": 3.85, "Te": 3.47, "O": -1.44}, "charges_of_unlike_sites_e": {"O1": -1.55, "O2": -1.54, "O3": -1.25, "O4": -1.61, "O5": -1.24, "O6": -1.61, "O7": -1.24, "O8": -1.24, "O9": -1.55, "O10": -1.56}, "mean_basin_volumes_Å3": {"K": 20.1, "H": 1.8, "P": 2.9, "Te": 8.4, "O": 17.3}}, "structure": {"cell": {"a": 9.714, "b": 11.409, "c": 17.082, "beta": 99.28}, "sites": [["K", "4e", 0, 0.0742, 0.25], ["K", "4e", 0, 0.7071, 0.25], ["K", "8f", 0.1706, 0.3788, 0.5689], ["H", "8f", 0.0274, 0.1576, 0.0954], ["H", "8f", 0.111, 0.3194, 0.9778], ["H", "8f", 0.1317, 0.129, 0.9265], ["H", "8f", 0.1444, 0.1188, 0.5972], ["H", "8f", 0.2205, 0.3266, 0.9226], ["P", "8f", 0.0097, 0.3548, 0.3651], ["P", "8f", 0.2042, 0.4359, 0.2636], ["Te", "4a", 0, 0, 0], ["O", "8f", 0.0354, 0.4032, 0.0626], ["O", "8f", 0.083, 0.2392, 0.3695], ["O", "8f", 0.0987, 0.1052, 0.0775], ["O", "8f", 0.1008, 0.4521, 0.3286], ["O", "8f", 0.1204, 0.0431, 0.925], ["O", "8f", 0.1235, 0.3393, 0.2045], ["O", "8f", 0.1312, 0.2904, 0.9271], ["O", "8f", 0.1306, 0.1228, 0.5383], ["O", "8f", 0.1628, 0.1198, 0.6984], ["O", "8f", 0.2074, 0.4487, 0.7238]], "relaxed_in": "r²SCAN", "starting_structure": "a measured one from the Crystallography Open Database"}, "ground_state": {"method": "r²SCAN", "program": "our DFT code", "energy_above_hull_meV_per_atom": 28, "magnetic_order": "none"}, "run_times": {"this_property": ["Our DFT code, r²SCAN single point with Bader charges (78 atoms, 48 k-points): 63 s on 16 vCPUs (AMD EPYC)."]}}